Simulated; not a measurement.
{"what": "The passage of one Sn atom through monolayer GaS with no defect.", "series": ["Metals through monolayer GaS with no defect (the metal changes)", "Sn through openings in monolayer GaS (the opening changes)", "Sn through sheets with no defect (the sheet changes)"], "method": "Plane-wave PAW DFT in our DFT code, with a smooth cutoff about 360 eV, Gaussian smearing of 0.01 eV, a dipole correction and a search for lower electronic states at each minimum and top. Structures, and every value that names no other method, are from r²SCAN+rVV10 on Γ alone, at its own lattice constant. The values of HSE06+rVV10, rev-vdW-DF2, RPBE are single points at those structures, and not their own minima or saddles. HSE06's rVV10 has our DFT code's own fitted damping. RPBE has no dispersion. Each value under energies includes the change that r²SCAN+rVV10 gave on a Γ-centred 3×3 k-mesh. The periodic cell is neutral, with one guest, and the sheet free-standing, with no substrate, metal film or field. Energies are static, with no zero-point or thermal terms, and with collinear spin and no spin–orbit coupling.", "search": "The learned potential PET-MAD-S 1.6 proposed the structures: it dropped the atom on up to ten spots of each face (or of one, where they're alike) and put it at 16 random places in the sheet, all within 2.7 Å of the cell's middle, and relaxed 12 ways through, of which 3 had their minima relaxed in DFT. The minima and tops given here were then relaxed in r²SCAN+rVV10, with every atom free and the cell fixed, the tops by a climbing elastic band. The atom was also dropped on any of the usual sites that those lacked in r²SCAN+rVV10 itself. The path is the lowest over all those hops, which may be joined through copies by symmetry. Hops that looked far lower than the highest weren't climbed. No path was tried on which the atom stays behind in place of one of the sheet's, so a lower route may exist.", "lab_check": "The barriers are unchecked, as we found no measured one for a metal's passage through a known opening. Against related measurements, mostly on supported sheets or bulk crystals, r²SCAN+rVV10 missed two of our marks. Taking a top under the free atom's energy plus 0.3 eV as passable, it gave 4 of 5 reported outcomes (3 of them inferred with DFT's help), but not the only one that was blocked, Au at bilayer silica. For K on graphene it gave a binding 46% (0.46 eV) stronger, and a height just over 7% lower, than those on graphite, against marks of 25% and 7%. It met our marks on 6 bond lengths in graphene's holes (1.2% off on average; 4 are EXAFS fits of N-doped carbon powders) and on adatoms' sites and magnetism (5 of 6 right, but not Co's site).", "known_errors": "The search can miss a lower path or minimum. A second one, with other random starts and twice the effort, moved 5 of 58 random cases' barriers by over 0.1 eV: one down by 0.4 eV (53%), and four up by 8 to 14%. Another learned potential led DFT to a barrier over 0.1 eV lower in 2 of 27 (by 4 to 5%), and to such a deeper minimum in 1 of 28 (by 7% of its binding). Cells about twice as large moved 10 barriers by 0.05 eV on average (1.5% of their mean, but 45% of the smallest), and their binding energies by up to 7%, though the cases that depend most on the k-mesh weren't among them. In 4 cases VASP, on the same structures, differed by up to 0.02 eV in the barrier (at most 8%) and up to 0.13 eV in the binding energy (29% of that one).", "definitions": "A minimum counts if the guest has pulled none of the sheet's atoms from its place, or else only where no other was found. A landing is the lowest such one that an atom dropped from that side relaxed into, which can lie within the sheet, or at which the proposed paths stopped at over 2.8 Å from the middle on that side, if the way from there has the same top. A barrier is the path's top over that landing, so it leaves out the energy to get away again afterwards. The binding energy is the free atom's and the empty sheet's, less that of the deepest minimum that counts, which needn't lie on the path. A height is over the sheet's middle plane, as that lies about the atom. The solid metal is β-Sn. An atom is out of its place if it has lost over half of its bonds or, except at a landing, if the guest has taken its site. Such exchanges weren't searched for, and can lie much deeper.", "empty_sheet": {"cell": "Ga32S32", "unstrained_lattice_constant_A": 3.577, "faces_are_alike": true, "widest_straight_channel_radius_to_the_nuclei_A": 2.06, "cell_moment_muB": {"r²SCAN+rVV10": 0.0, "HSE06+rVV10": 0.0, "rev-vdW-DF2": 0.0, "RPBE": 0.0}, "highest_filled_and_lowest_empty_level_from_the_upper_vacuum_eV": {"r²SCAN+rVV10": [-6.58, -3.68], "HSE06+rVV10": [-6.94, -3.62]}}, "free_atom_moment_muB": {"r²SCAN+rVV10": 2.0, "HSE06+rVV10": 2.0, "rev-vdW-DF2": 2.0, "RPBE": 2.0}, "outcome": "In r²SCAN+rVV10 the cell's moment is 2 μB at the upper landing and 0 at the top, so the barrier assumes that the spin changes freely on the way.", "energies": {"barrier_from_above_eV": {"r²SCAN+rVV10": 1.97, "HSE06+rVV10": 1.95, "rev-vdW-DF2": 1.75, "RPBE": 1.67}, "binding_energy_eV": {"r²SCAN+rVV10": 0.82, "HSE06+rVV10": 0.79, "rev-vdW-DF2": 0.86, "RPBE": 0.36}, "top_over_the_free_atom_eV": {"r²SCAN+rVV10": 1.15, "HSE06+rVV10": 1.16, "rev-vdW-DF2": 0.9, "RPBE": 1.3}, "deepest_minimum_over_the_solid_metal_eV": {"r²SCAN+rVV10": 2.57}, "top_over_the_solid_metal_eV": {"r²SCAN+rVV10": 4.54}}, "agreement": {"barrier_from_above": "The 4 functionals span 0.30 eV (15% of r²SCAN+rVV10's value), and agree on the sign.", "binding_energy": "The 4 functionals span 0.50 eV (61% of r²SCAN+rVV10's value), and agree on the sign.", "top_over_the_free_atom": "The 4 functionals span 0.40 eV (35% of r²SCAN+rVV10's value), and agree on the sign."}, "rates": {"about": "log₁₀ of the passages a second of an atom at the upper landing, by Arrhenius's law with an assumed, and not calculated, attempt frequency of 10¹³ per second. It leaves out getting away on the far side, and the atom's leaving by easier ways.", "at_100_C": {"r²SCAN+rVV10": -13.6, "HSE06+rVV10": -13.3, "rev-vdW-DF2": -10.6, "RPBE": -9.6, "spread_in_decades": 4.1}, "at_400_C": {"r²SCAN+rVV10": -1.7, "HSE06+rVV10": -1.6, "rev-vdW-DF2": -0.1, "RPBE": 0.5, "spread_in_decades": 2.2}}, "landing_from_above": {"height_A": 4.88, "nearest_neighbours_A": {"S": [2.63]}, "guest_hirshfeld_moment_muB": 1.53, "guest_bader_charge_e": 0.15, "largest_move_of_a_sheet_atom_A": 0.07, "cell_moment_muB": {"r²SCAN+rVV10": 2.0, "HSE06+rVV10": 2.0, "rev-vdW-DF2": 2.0, "RPBE": 2.0}, "highest_filled_and_lowest_empty_level_from_the_upper_vacuum_eV": {"r²SCAN+rVV10": [-4.41, -3.83], "HSE06+rVV10": [-4.56, -3.78]}}, "top_of_the_path": {"height_A": 1.17, "nearest_neighbours_A": {"Ga": [2.59, 2.61, 2.66, 2.79]}, "guest_hirshfeld_moment_muB": 0.0, "guest_bader_charge_e": 0.11, "sheet_bonds_opened": ["Ga–S from 2.33 to 4.39 Å", "Ga–Ga from 2.44 to 4.73 Å", "Ga–S from 2.33 to 4.37 Å"], "largest_move_of_a_sheet_atom_A": 2.35, "cell_moment_muB": {"r²SCAN+rVV10": 0.0, "HSE06+rVV10": 0.0, "rev-vdW-DF2": 0.0, "RPBE": 0.0}, "highest_filled_and_lowest_empty_level_from_the_upper_vacuum_eV": {"r²SCAN+rVV10": [-5.91, -4.88], "HSE06+rVV10": [-6.16, -4.77]}, "energy_of_bending_the_sheet_alone_eV": 5.69}, "path": {"about": "From above to below, in r²SCAN+rVV10, without the finer mesh. Energies count from the landing from above, and the images' include the smearing's entropy.", "steps": [{"minimum_eV": 0.0, "height_A": 4.88, "nearest_neighbours_A": {"S": [2.63]}}, {"hop": "climbed", "top_eV": 1.6, "images_height_A": [4.88, 4.71, 4.0, 3.73, 3.65, 3.71, 3.71, 2.8, 1.86], "images_eV": [0.0, 0.06, 0.62, 0.56, 0.53, 0.84, 0.84, 1.6, 1.29], "images_cell_moment_muB": [2.0, 2.0, 0.0, 0.0, 0.0, 0.0, 0.0, 2.0, 0.0], "its_dips_relaxed": [{"minimum_eV": 0.45, "height_A": 3.68, "nearest_neighbours_A": {"S": [2.53], "Ga": [2.62]}}]}, {"minimum_eV": 1.29, "height_A": 1.86, "nearest_neighbours_A": {"S": [2.33], "Ga": [2.51, 2.51, 2.72]}}, {"hop": "climbed", "top_eV": 1.83, "images_height_A": [1.86, 0.84, 1.17, 1.18, 0.86, 0.34], "images_eV": [1.29, 1.17, 1.83, 1.76, 1.5, 0.69], "images_cell_moment_muB": [0, 0, 0, 0, 0, 0], "its_dips_relaxed": [{"minimum_eV": 1.15, "height_A": 0.81, "nearest_neighbours_A": {"Ga": [2.53, 2.53, 2.7], "S": [2.53]}}]}, {"minimum_eV": 0.69, "height_A": 0.34, "nearest_neighbours_A": {"Ga": [2.61, 2.63, 2.64, 2.67, 2.67]}}, {"hop": "climbed", "top_eV": 1.4, "images_height_A": [0.34, 0.44, -0.49, -0.43, -0.34], "images_eV": [0.69, 1.16, 1.4, 1.15, 0.69], "images_cell_moment_muB": [0, 0, 0, 0, 0]}, {"minimum_eV": 0.69, "height_A": -0.34, "nearest_neighbours_A": {"Ga": [2.61, 2.63, 2.64, 2.67, 2.67]}}, {"hop": "a copy of another by symmetry", "top_eV": 1.83, "images_height_A": [-0.34, -0.86, -1.18, -1.17, -0.84, -1.86], "images_eV": [0.69, 1.5, 1.76, 1.83, 1.17, 1.29], "images_cell_moment_muB": [0, 0, 0, 0, 0, 0], "its_dips_relaxed": [{"minimum_eV": 1.15, "height_A": -0.81, "nearest_neighbours_A": {"Ga": [2.53, 2.53, 2.7], "S": [2.53]}}]}, {"minimum_eV": 1.29, "height_A": -1.86, "nearest_neighbours_A": {"S": [2.33], "Ga": [2.51, 2.51, 2.72]}}, {"hop": "a copy of another by symmetry", "top_eV": 1.6, "images_height_A": [-1.86, -2.8, -3.71, -3.71, -3.65, -3.73, -4.0, -4.71, -4.88], "images_eV": [1.29, 1.6, 0.84, 0.84, 0.53, 0.56, 0.62, 0.06, 0.0], "images_cell_moment_muB": [0.0, 2.0, 0.0, 0.0, 0.0, 0.0, 0.0, 2.0, 2.0], "its_dips_relaxed": [{"minimum_eV": 0.45, "height_A": -3.68, "nearest_neighbours_A": {"S": [2.53], "Ga": [2.62]}}]}, {"minimum_eV": 0.0, "height_A": -4.88, "nearest_neighbours_A": {"S": [2.63]}}], "higher_paths_tops_eV": [2.44, 2.44]}, "structures": {"about": "Cartesian positions in Å, from r²SCAN+rVV10, of the guest and of 24 of the sheet's atoms about its way.", "cell": [[14.308, 0.0, 0.0], [-7.154, 12.391, 0.0], [0.0, 0.0, 19.0]], "empty": ["Ga 0.00 2.07 1.22", "Ga 0.00 2.07 -1.22", "S 1.79 1.03 2.29", "S 1.79 1.03 -2.29", "Ga 3.58 -4.13 1.22", "Ga 3.58 -4.13 -1.22", "Ga 1.79 -1.03 1.22", "Ga 1.79 -1.03 -1.22", "S 3.58 -2.07 2.29", "S 3.58 -2.07 -2.29", "S -1.79 -5.16 2.29", "S -1.79 -5.16 -2.29", "S -3.58 -2.07 2.29", "S -3.58 -2.07 -2.29", "S -1.79 1.03 2.29", "S -1.79 1.03 -2.29", "Ga 0.00 -4.13 1.22", "Ga 0.00 -4.13 -1.22", "S 1.79 -5.16 2.29", "S 1.79 -5.16 -2.29", "Ga -1.79 -1.03 1.22", "Ga -1.79 -1.03 -1.22", "S 0.00 -2.07 2.29", "S 0.00 -2.06 -2.29"], "landing_from_above": ["Sn 0.02 -2.07 4.85", "Ga 0.00 2.06 1.22", "Ga 0.00 2.06 -1.22", "S 1.79 1.03 2.31", "S 1.79 1.04 -2.30", "Ga 3.57 -4.13 1.23", "Ga 3.57 -4.13 -1.21", "Ga 1.84 -1.00 1.20", "Ga 1.80 -1.02 -1.23", "S 3.58 -2.06 2.31", "S 3.58 -2.07 -2.30", "S -1.79 -5.17 2.31", "S -1.80 -5.17 -2.30", "S -3.58 -2.06 2.31", "S -3.58 -2.07 -2.30", "S -1.79 1.03 2.31", "S -1.79 1.04 -2.30", "Ga 0.00 -4.19 1.20", "Ga 0.00 -4.15 -1.23", "S 1.79 -5.17 2.31", "S 1.80 -5.17 -2.30", "Ga -1.84 -1.00 1.20", "Ga -1.80 -1.02 -1.23", "S 0.00 -2.07 2.22", "S 0.00 -2.07 -2.27"], "top_of_the_path": ["Sn 0.10 -2.82 1.02", "Ga 0.01 1.99 1.08", "Ga 0.04 2.09 -1.37", "S 1.76 0.92 2.15", "S 1.84 1.20 -2.58", "Ga 3.56 -4.07 1.16", "Ga 3.59 -4.08 -1.30", "Ga 1.98 -1.04 0.90", "Ga 1.95 -0.86 -1.51", "S 3.64 -2.01 2.19", "S 3.68 -2.08 -2.51", "S -2.16 -5.45 2.73", "S -1.73 -5.09 -2.25", "S -3.62 -2.05 2.31", "S -3.56 -2.10 -2.33", "S -1.76 0.95 2.17", "S -1.80 1.12 -2.43", "Ga -0.35 -4.28 3.36", "Ga 0.07 -3.94 -1.34", "S 1.64 -5.09 2.13", "S 1.80 -5.12 -2.34", "Ga -1.92 -1.10 1.08", "Ga -1.77 -0.95 -1.39", "S 0.19 -2.70 4.55", "S 0.06 -1.89 -2.51"]}, "run_times": ["relaxation with r²SCAN+rVV10 in our DFT code (4 atoms): 8 s on 8 vCPUs (AMD EPYC).", "starting structures, relaxed by the learned potential PET-MAD-S 1.6 (64 atoms): 28 s on 4 vCPUs (AMD EPYC).", "r²SCAN+rVV10 relaxations in our DFT code, with searches for lower electronic states, 20 runs (64 to 65 atoms): 24 to 279 s each on 16 vCPUs (AMD EPYC, AMD EPYC 9755, Intel Xeon).", "a search for resting places and paths, by the learned potential PET-MAD-S 1.6 (65 atoms): 1,659 s on 8 vCPUs (AMD EPYC).", "r²SCAN+rVV10 climbing elastic band in our DFT code, with a search for lower electronic states at its top, 12 runs (65 atoms): 129 to 5,241 s each on 16 vCPUs (AMD EPYC, Intel Xeon).", "single points in our DFT code, with searches for lower electronic states, by r²SCAN+rVV10, rev-vdW-DF2, RPBE, 4 runs (1 to 65 atoms): 168 to 523 s each on 16 vCPUs (AMD EPYC, AMD EPYC 9755, Intel Xeon).", "HSE06+rVV10 single point in our DFT code, started from r²SCAN+rVV10's, with searches for lower electronic states, 3 runs (1 to 65 atoms): 19 to 42 s each on one H100.", "single points in our DFT code, with searches for lower electronic states, by r²SCAN+rVV10 (64 atoms): 88 s on 16 vCPUs (Intel Xeon).", "HSE06+rVV10 single point in our DFT code, started from r²SCAN+rVV10's, with searches for lower electronic states (64 atoms): 24 s on one H200.", "r²SCAN+rVV10 relaxation of the solid metal in our DFT code (2 atoms): 25 s on 8 vCPUs (AMD EPYC 9755)."]}